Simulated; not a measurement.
{"formula": "Mn4Fe2Sb3", "space_group": "P-4m2", "property": "magnetic ground state among collinear orders", "method": {"name": "r²SCAN", "program": "dft", "known_error": "On metals of V to Ni other than oxides and halides in our tests, it told rightly whether a magnet has a net moment or is an antiferromagnet in 82 of 96, made strong magnets' net moments 14% too large on average, and gave moments to 13 of 22 that have no magnetic order. Its competing phases and elements may have used any of our builds. Put on one zero, their energies agreed within 0.13 meV per atom in nine of ten, but about one magnetic run in fifty ended in another state."}, "notes": ["The moments are spins alone, and a site's is that within a sphere whose radius is about 0.4 of its atom's shortest bond.", "A label such as Mn1 counts that element's sites, in the structure's order.", "The values with spin–orbit coupling rest on a further run, with no atom moved and the spins started along c. All the others leave it out.", "r²SCAN puts the magnetic metals Cr, Fe and Co too low in energy beside many of their compounds, so one that has been made can seem unstable, most of all where that element is among its competing phases.", "Plain r²SCAN's moments in the antiferromagnetic metals that we tested were about right where the measured ones are large, but 1 to 2 μB too high where those are about 2 μB or less. Plain r²SCAN also gives moments, small or large, to many metals that have no magnetic order.", "In square sheets of Fe in tetrahedra, r²SCAN gives moments that are too large, and often a gap. Real crystals with such sheets are mostly metals, with smaller moments or, as in FeSe and LiFeAs, no magnetic order.", "r²SCAN's large moments on Mn made several metals' volumes over 5% too large in our tests."], "caution": "Some of these results are doubtful; see the notes after them.", "structure": {"cell": {"a": 4.028, "c": 19.817}, "sites": [["Mn", "2e", 0, 0, 0.3327], ["Mn", "2g", 0, 0.5, 0.0985], ["Mn", "2g", 0, 0.5, 0.4325], ["Mn", "2g", 0, 0.5, 0.7672], ["Fe", "1a", 0, 0, 0], ["Fe", "1b", 0.5, 0.5, 0], ["Fe", "2f", 0.5, 0.5, 0.3327], ["Sb", "2g", 0, 0.5, 0.2388], ["Sb", "2g", 0, 0.5, 0.5735], ["Sb", "2g", 0, 0.5, 0.9089]], "relaxed_in": "r²SCAN", "starting_structure": "a calculated one from the Alexandria database"}, "values": {"magnetic_order": "antiferromagnetic", "kind_of_order_is_decided_in_this_method": false, "net_moment_μB_per_formula_unit": 0.0, "site_moments_μB": {"Mn1": [3.54, -3.54], "Mn2": [4.15, -4.15], "Mn3": [4.13, -4.13], "Mn4": [4.14, -4.14], "Fe1": [2.65, -2.65], "Fe2": [2.65, -2.65], "Fe3": [2.55, -2.55]}, "with_spin_orbit": {"sizes_of_spin_moments_μB": {"Mn": {"from": 3.54, "to": 4.15}, "Fe": {"from": 2.54, "to": 2.66}}}, "without_it_on_the_same_k_points": {"sizes_of_spin_moments_μB": {"Mn": {"from": 3.54, "to": 4.15}, "Fe": {"from": 2.55, "to": 2.66}}}, "list_of_orders": [{"order": "the ground state's order (spins opposed in all of the Fe1–Mn2 pairs at 2.70 Å, all of the Mn3–Mn3 pairs at 3.94 Å and all of the Mn2–Mn4 pairs at 3.98 Å)", "energy_meV_per_magnetic_atom": -59}, {"order": "spins opposed in all of the Fe1–Mn2 pairs at 2.70 Å, all of the Mn3–Mn3 pairs at 3.94 Å and half of the Mn2–Mn4 pairs at 3.98 Å", "energy_meV_per_magnetic_atom": -59}, {"order": "spins opposed in all of the Fe1–Mn2 pairs at 2.70 Å, none of the Mn3–Mn3 pairs at 3.94 Å and all of the Mn2–Mn4 pairs at 3.98 Å", "energy_meV_per_magnetic_atom": -57}, {"order": "parallel spins", "energy_meV_per_magnetic_atom": 0}, {"order": "Fe opposed to Mn (spins opposed in all of the Fe1–Mn2 pairs at 2.70 Å, none of the Mn3–Mn3 pairs at 3.94 Å and none of the Mn2–Mn4 pairs at 3.98 Å)", "energy_meV_per_magnetic_atom": 96}]}, "ground_state": {"method": "r²SCAN", "program": "dft", "energy_above_hull_meV_per_atom": 59}, "notes_on_the_results": {"notes": ["By their coarse meshes of k-points, the list's energies can be several meV off.", "The magnetic order is undecided, since the lowest states are too close to rank with confidence. One of them has a net moment of 1.0 μB per formula unit, and the values are for another. Spins are opposed in all of the Fe1–Mn2 pairs at 2.81 Å and in all of the Fe2–Mn2 pairs at 2.81 Å. The spins form alternating (001) layers, 1.9 to 2.7 Å apart.", "This is the lowest state found from 66 collinear starts. The list's distances and energies, per Mn or Fe atom, are from rougher runs with fewer k-points, on the structure relaxed from parallel spins. With the two compared states relaxed and with the full k-points, this state lies 68 meV per Mn or Fe atom below parallel spins. The list leaves out further states, from −55 up."]}}